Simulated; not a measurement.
{"formula": "Sr3Rh2O6", "space_group": "R-3c", "property": "band gap under pressure", "method": {"name": "r²SCAN, from cells of slightly less and more volume with the shape and atoms relaxed, at 0 K", "program": "dft", "known_error": "In our tests of r²SCAN on nine mostly stiff crystals without moments, the gap's dE/d ln V was on average 1.0 eV from the measured one and its dE/dP 7 meV per GPa, though a soft crystal's error per GPa can be many times that."}, "notes": ["The remaining notes are on the crystal's structure and ground state.", "In our tests on compounds of Rh, Ir, Pd, Pt or Au with oxygen or a halogen, the gap in r²SCAN was typically 30 to 50% narrower than HSE06's, which may itself be too wide."], "values": {"gap_slope_with_pressure_meV_per_GPa": 8.8, "gap_slope_with_log_volume_eV": -1.1, "least_direct_gap_slope_with_log_volume_eV": -1.17, "hydrostatic_bulk_modulus_GPa": 126}, "structure": {"cell": {"a": 9.473, "c": 11.416}, "sites": [["Sr", "18e", 0.3671, 0, 0.25], ["Rh", "6a", 0, 0, 0.25], ["Rh", "6b", 0, 0, 0], ["O", "36f", 0.0282, 0.1733, 0.3832]], "relaxed_in": "r²SCAN", "starting_structure": "a guess, made by putting other elements into another crystal's structure, and relaxing or resizing it with learned potentials"}, "ground_state": {"method": "r²SCAN", "program": "dft", "energy_above_hull_meV_per_atom": 16, "band_gap_eV": 1.13, "magnetic_order": "none"}, "notes_on_the_results": {"notes": ["With 2% less and more volume (steps of 0.02 in ln V), and the shape and atoms relaxed, the pressure changes by +2.64 and −2.40 GPa, which is a bulk modulus of 126 GPa. Each 1% of volume changes a by 0.37% and c by 0.26%.", "The r²SCAN gap changes by +23 meV when squeezed and by −22 meV when stretched, so dE/d ln V is −1.10 eV and dE/dP is 8.8 meV per GPa.", "The least direct gap changes by +24 meV when squeezed and by −23 meV when stretched, so its dE/d ln V is −1.17 eV and its dE/dP is 9.3 meV per GPa."]}, "run_times": {"this_property": ["r²SCAN relaxation in a fixed cell, 5 runs (22 atoms, 128 k-points): from 10 s (1 step) to 15 s (3 steps) on 16 vCPUs (AMD EPYC), summing to 61 s.", "r²SCAN single point with band energies, 3 runs (22 atoms, 32 k-points): from 18 s (bands at 26 k-points) to 18 s (bands at 25 k-points) on 4 vCPUs (AMD EPYC), summing to 54 s.", "Together these used 20 vCPU-minutes."]}}